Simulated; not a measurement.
{"formula": "LiUI4Cl2", "space_group": "C2", "property": "electric field gradients and quadrupole couplings", "method": {"name": "r²SCAN+rVV10", "program": "dft", "known_error": "In our tests on 74 crystals, none a known magnet or with a U, 83 quadrupole couplings lay typically 10% from the measured ones, but small ones can be far off, and in four salts with nearly degenerate d orbitals Fe's Mössbauer splittings were mostly 1.6 to 3 times too large."}, "notes": ["The gradients are for atoms at rest. Vzz is the tensor's principal value of largest size. A coupling is the size of eQVzz/h, for the isotope's tabulated quadrupole moment Q (Stone, IAEA, INDC(NDS)-0833, 2021). A site's number counts its element's sites in the structure's order.", "Spin–orbit coupling is left out, which can move the gradients at and beside U and I. In our tests it moved some heavy elements' by next to nothing, and Bi's in Bi₂Se₃ by over half.", "The gradients are those of the magnetic state, whose order, uneven filling of the orbitals or slight distortion can give a site a gradient or an asymmetry that the structure's symmetry forbids. Where it makes a site's atoms differ, the largest is given. An NQR line leaves out the hyperfine field of that order, which would split it.", "The remaining notes are on the crystal's structure and ground state.", "A partly filled 5f shell has several states in r²SCAN, and a calculation can end in one that is up to 0.1 eV per atom above the lowest, with another gap and another ranking of the magnetic orders.", "The ground state's moments on uranium are the spins alone, without the orbital moments that spin–orbit coupling brings. The real moments on uranium, and their order, may be quite different, or they may vanish.", "r²SCAN puts the filled 5f levels of uranium too high and the empty ones too low, so the real gap may be much wider than r²SCAN's, as it was by 1.5 to 2 eV in our tests of three dioxides.", "r²SCAN+rVV10 can choose the wrong magnetic order, or give one to a crystal that really has none."], "caution": "Some of these results are doubtful; see the notes after them.", "structure": {"cell": {"a": 6.728, "b": 13.09, "c": 6.842, "beta": 104.86}, "sites": [["Li", "2a", 0, 0, 0], ["U", "2b", 0, 0.1022, 0.5], ["I", "4c", 0.2507, 0.9418, 0.7494], ["I", "4c", 0.2529, 0.2556, 0.7472], ["Cl", "4c", 0.2328, 0.0966, 0.2579]], "relaxed_in": "r²SCAN+rVV10", "starting_structure": "a calculated one, made by putting other elements into a structure from the Materials Project or the Crystallography Open Database and relaxing it with the learned potential PET-OMat"}, "values": {"sites": {"Li": {"Vzz_1e21_V_per_m2": 0.073, "asymmetry": 0.12, "isotope": "7Li", "quadrupole_coupling_size_MHz": 0.07, "highest_NQR_line_MHz": 0.035}, "U": {"Vzz_1e21_V_per_m2": null}, "I1": {"Vzz_1e21_V_per_m2": 17.3, "asymmetry": 0.71, "isotope": "127I", "quadrupole_coupling_size_MHz": 288, "highest_NQR_line_MHz": 79.9}, "I2": {"Vzz_1e21_V_per_m2": 18.2, "asymmetry": 0.07, "isotope": "127I", "quadrupole_coupling_size_MHz": 303, "highest_NQR_line_MHz": 90.8}, "Cl": {"Vzz_1e21_V_per_m2": -3.24, "asymmetry": 0.85, "Vzz_axis": "at 90° to its shortest bond (to Li)", "isotope": "35Cl", "quadrupole_coupling_size_MHz": 6.4, "highest_NQR_line_MHz": 3.56}}}, "ground_state": {"method": "r²SCAN+rVV10", "program": "dft", "energy_above_hull_meV_per_atom": 28, "magnetic_order": "antiferromagnetic"}, "notes_on_the_results": {"notes": ["In 10²¹ V/m², Vzz comes out as −19.6 (asymmetry 0.06) at U. That isn't given as a value, since the f shell may be partly filled, and this calculation can't be relied on for which of its orbitals are filled.", "By Löwdin's projections, Cl's p orbital along the axis of Vzz holds 1.82 electrons, and the two across it 1.76 each on average. These counts move charge from anions to cations, so they compare only between sites with like neighbours, and to about 0.03 electron. In our tests an imbalance of under 0.2 electron followed the gradient poorly.", "Where the asymmetry is near 1, Vzz's sign and axis say little.", "The remaining notes are on the crystal's structure and ground state.", "The crystal's relaxation moved far from the starting structure."]}, "run_times": {"this_property": ["r²SCAN+rVV10 single point with electric field gradients (16 atoms, 80 k-points, spin-polarised): 2.1 min on 16 vCPUs (Intel Xeon).", "r²SCAN+rVV10 single point (16 atoms, 80 k-points, spin-polarised): 49 s on 16 vCPUs (AMD EPYC).", "Together these used 47 vCPU-minutes."]}}